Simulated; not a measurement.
{"formula": "LaPb3", "space_group": "Pm-3m", "property": "electron–phonon coupling and superconductivity", "method": {"name": "Harmonic phonons and their coupling to the electrons by linear response in PBEsol, with spin–orbit coupling, and then the isotropic Eliashberg equations, with an assumed μ* of 0.13, the conventional value (arXiv:cond-mat/9604124), which we take at the phonons' root mean square energy", "program": "dft", "known_error": "In our tests on 11 heavy superconductors it gave 0.4 to 3.4 times the measured transition temperatures, and typically 0.8 times."}, "notes": ["The mesh of phonons stands for a supercell 15 Å wide. The electrons' smearing of 0.4 eV, with which the phonons were calculated, can hide a weak charge-density wave. For the sums over the Fermi surface, the phonons and their coupling were interpolated onto a much denser mesh.", "Our own script gets the gap at 0 K, which is Δ and not 2Δ, from the isotropic transition by Mitrović's fit, the coherence length from that gap, and the penetration depth from λ and the plasma energy, as means over directions for a crystal without defects.", "It's in PBEsol since we don't run r²SCAN's linear response with spin–orbit coupling."], "caution": "Some of these results are doubtful; see the notes after them.", "values": {"electron_phonon_coupling_lambda": 0.84, "lambda_by_the_element_that_moves": {"La": 0.18, "Pb": 0.66}, "three_lowest_branches_share_of_lambda_percent": 33, "most_strongly_coupled_share_of_the_zone_that_gives_half_of_lambda_percent": 47, "superconducting_temperature_K": 3.4, "superconducting_temperature_at_other_mu_star_K": {"0.10": 4.3, "0.16": 2.6}, "superconducting_temperature_anisotropic_K": 3.5, "superconducting_temperature_by_mcmillans_formula_K": 3.5, "superconducting_temperature_by_allen_and_dynes_formula_K": 3.7, "superconducting_gap_meV": 0.54, "gap_spread_percent": 14, "london_penetration_depth_nm": 53, "coherence_length_nm": 120, "sommerfeld_coefficient_with_phonon_enhancement_mJ_per_K2_per_mol_of_formula_units": 14, "states_of_both_spins_at_fermi_level_per_eV_per_atom": 0.8, "plasma_energy_eV": 5.0, "root_mean_square_fermi_speed_1e6_m_per_s": 0.59, "coupling_weighted_logarithmic_mean_phonon_energy_meV": 7.3, "coupling_weighted_root_mean_square_phonon_energy_meV": 8.3, "lambda_times_mean_square_phonon_energy_meV2": 57, "phonon_energy_below_which_half_of_lambda_lies_meV": 7.5, "highest_phonon_energy_meV": 15}, "measured": ["The measured superconducting critical temperature is 4.18 K (quoted by Maiwald and Aronson, arXiv:2109.14716, 2021).", "Measured: superconducting temperature 4.05 K (Cu3Au type).", "Measured: superconducting temperature 4.1 K (AuCu3 type)."], "structure": {"cell": {"a": 4.948}, "sites": [["La", "1a", 0, 0, 0], ["Pb", "3c", 0, 0.5, 0.5]], "relaxed_in": "r²SCAN", "starting_structure": "a measured one from the Crystallography Open Database"}, "ground_state": {"method": "r²SCAN", "program": "dft", "energy_above_hull_meV_per_atom": 0, "magnetic_order": "none"}, "notes_on_the_results": {"notes": ["The values aren't for the structure given, but for the one to which it relaxes again in PBEsol without spin–orbit coupling, where its volume is 4.0% smaller.", "The density of states is averaged over much less than 0.1 eV, and a mean over that range differs from it.", "The anisotropic transition temperature is from equations that let the gap vary over the Fermi surface, and follow the density of states away from the Fermi level. At a quarter of that temperature, the middle 90% of the states at the Fermi level have gaps of 0.52 to 0.60 meV, a spread of 14% of their mean.", "With an eighth of the points on the mesh for the Fermi surface, λ comes out within 1%, and the transition within 0.1 K. The full mesh's density of states is within 3% of the converged one. The phonons' own mesh wasn't refined. The phonons were calculated directly at none of the wavevectors that would double the primitive cell, so an instability there could be missed.", "The Fermi level lies on a narrow peak, where the density of states is 31% above its mean over about 0.2 eV either way. The smeared phonons don't feel that peak, and scattering would wash it out, so λ may be too high.", "The remaining notes are on the crystal's structure and ground state.", "Spin–orbit coupling takes the ground state's density of states at the Fermi level from 0.74 to 0.94 per eV per atom. So large a change may come from a sharp peak, and is then unreliable."]}, "run_times": {"this_property": ["PBEsol single point (4 atoms, 5×5×5 k-mesh): 2 s on 4 vCPUs (Intel Xeon).", "PBEsol relaxation, 2 runs (4 atoms): 6 s (500 k-points, 5 steps) and 12 s (2,048 k-points, 4 steps) on 4 vCPUs (Intel Xeon).", "PBEsol+SOC DFPT electron–phonon coupling with its ground state, Boltzmann resistivity and Eliashberg equations (4 atoms, 9×9×9 k-mesh, 3×3×3 q-mesh, 20×20×20 fine k- and q-mesh): 13 min on 60 vCPUs (Intel Xeon).", "Together these used 13 vCPU-hours."]}}